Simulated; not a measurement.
{"formula": "La3Mg2Ag", "space_group": "P4/mmm", "property": "relaxed structure and formation energy", "method": {"name": "r²SCAN", "program": "dft", "known_error": "On alloys and other crystals with few anions or none in our tests, it missed measured formation enthalpies by 0.05 eV per atom and volumes by 1.5% on average. Its competing phases and elements may have used any of our builds. Put on one zero, their energies agreed within 0.13 meV per atom in nine of ten, but about one magnetic run in fifty ended in another state."}, "notes": ["A learned potential took the relaxation's first steps, and DFT finished it. No distortion of lower symmetry was looked for, except any that an order of spins or orbitals brings, so the crystal may be unstable against one.", "The hull is built from a list of measured and predicted phases of these elements, in the same method. Most of those were relaxed by a learned potential and then loosely by DFT, which in a few left the potential's cell as it was.", "In our tests the cohesive energies of 22 transition metals missed by 0.4 eV per atom on average, and a compound carries its elements' errors in proportion.", "The states at the Fermi level are averaged over about 0.1 eV.", "A label such as La1 counts that element's sites, in the structure's order.", "The formation energy is relative to double hcp La, hcp Mg and fcc Ag.", "Our list of phases has no other structure of this formula, so none was compared."], "caution": "Some of these results are doubtful; see the notes after them.", "structure": {"cell": {"a": 3.93, "c": 11.709}, "sites": [["La", "1a", 0, 0, 0], ["La", "2g", 0, 0, 0.3444], ["Mg", "2h", 0.5, 0.5, 0.1682], ["Ag", "1d", 0.5, 0.5, 0.5]], "relaxed_in": "r²SCAN", "before_relaxation": {"source": "a calculated one from the Alexandria database", "space_group": "P4/mmm", "cell": {"a": 3.941, "c": 11.571}, "sites": [["La", "1a", 0, 0, 0], ["La", "2g", 0, 0, 0.3408], ["Mg", "2h", 0.5, 0.5, 0.1667], ["Ag", "1d", 0.5, 0.5, 0.5]]}}, "values": {"formation_energy_eV_per_atom": -0.168, "energy_above_hull_meV_per_atom": 11, "cohesive_energy_eV_per_atom": 3.18, "band_gap_eV": 0.0, "states_at_fermi_level_per_eV_per_atom": 0.79, "unenhanced_sommerfeld_coefficient_mJ_per_K2_per_mol_of_atoms": 1.87, "density_g_per_cm3": 5.26, "volume_Å3_per_atom": 30.15, "magnetic_order": "ferromagnetic", "kind_of_order_is_decided_in_this_method": false, "net_moment_μB_per_formula_unit": 0.25, "dimensions_of_bonding": 3, "is_polar": false, "nearest_neighbours_Å": {"La–Ag": 3.32, "La–Mg": 3.41}, "neighbours": {"La1": "8 Mg at 3.41 Å and 6 La (4 at 3.93 and 2 at 4.03 Å)", "La2": "4 Ag at 3.32 Å, 4 Mg at 3.46 Å and 6 La (1 at 3.64, 4 at 3.93 and 1 at 4.03 Å)", "Mg": "8 La (4 at 3.41 and 4 at 3.46 Å)", "Ag": "8 La at 3.32 Å [cube]"}, "shortest_distances_of_other_pairs_Å": {"Mg–Ag": 3.88, "Mg–Mg": 3.93, "Ag–Ag": 3.93}, "lowest_mixture_of_other_formulas": [{"formula": "LaMgAg", "space_group": "P-62m", "share_of_atoms": 0.5, "formation_energy_eV_per_atom": -0.268, "structure_is_from": "the Materials Project"}, {"formula": "La4Mg", "space_group": "I4/mmm", "share_of_atoms": 0.278, "formation_energy_eV_per_atom": -0.065, "structure_is_from": "the Materials Project"}, {"formula": "LaMg", "space_group": "Pm-3m", "share_of_atoms": 0.222, "formation_energy_eV_per_atom": -0.125, "structure_is_from": "the Materials Project"}], "energy_above_that_mixture_meV_per_atom": 11}, "notes_on_the_results": {"notes": ["The relaxed crystal is itself among the listed phases, one from Alexandria.", "The magnetic order is undecided, since the lowest states are too close to rank with confidence. DFT often gives a metal weak moments that the real one lacks, so this one's may not be real."]}, "run_times": {"relaxation_and_ground_state": ["The learned potential PET-MAD, first guess at the structure, which DFT may not use (6 atoms): 9 s on 4 vCPUs (AMD EPYC).", "r²SCAN single point, 10 runs: from 11 s (6 atoms, 256 k-points, light settings) to 76 s (12 atoms, 128 k-points, spin-polarised, light settings) on 4 vCPUs (AMD EPYC), summing to 5.4 min.", "r²SCAN single point (12 atoms, 128 k-points, spin-polarised, light settings): 35 s on 16 vCPUs (AMD EPYC).", "r²SCAN relaxation (6 atoms, 196 k-points, spin-polarised, 5 steps): 12 s on 16 vCPUs (AMD EPYC).", "r²SCAN single point with band energies (6 atoms, 486 k-points, bands at 126 k-points, spin-polarised): 17 s on 16 vCPUs (AMD EPYC).", "Together these used 39 vCPU-minutes."]}}